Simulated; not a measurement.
{"formula": "Ca2IrGa3", "space_group": "P6_3/mmc", "property": "Bader charges", "method": {"name": "r²SCAN, with Bader's analysis of the density", "program": "our DFT code", "known_error": "In our tests on over 100 crystals, our DFT code's and VASP's mean charges of an element differed by 0.01 e in the median, and by about 0.3 e at most, in perchlorates, where our DFT code's match a calculation with all the electrons."}, "notes": ["A Bader charge is not an oxidation state: in a salt it's usually smaller, and in an alloy it also counts how the atoms share the space.", "Our own script averages the atoms' charges, and gives any maximum of the density on a bond between two like atoms of a non-metal or metalloid to those atoms.", "Electrons between the atoms, as in an electride, count as an atom's unless the density has a maximum there.", "The values leave out spin–orbit coupling."], "structure": {"cell": {"a": 5.497, "c": 8.643}, "sites": [["Ca", "4f", "1/3", "2/3", 0.0528], ["Ir", "2a", 0, 0, 0], ["Ga", "6h", 0.838, 0.676, 0.25]], "relaxed_in": "r²SCAN", "starting_structure": "a calculated one from the Alexandria database"}, "values": {"mean_charges_e": {"Ca": 1.32, "Ir": -1.65, "Ga": -0.33}, "mean_basin_volumes_Å3": {"Ca": 13.5, "Ir": 26.8, "Ga": 19.8}}, "ground_state": {"method": "r²SCAN", "program": "our DFT code", "energy_above_hull_meV_per_atom": 0, "magnetic_order": "none"}, "run_times": {"this_property": ["Our DFT code, r²SCAN single point with Bader charges (12 atoms, 486 k-points): 30 s on 4 vCPUs (AMD EPYC)."]}}